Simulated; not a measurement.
{"formula": "ErVO4", "space_group": "I4_1/amd", "property": "relaxed structure and ground state", "method": {"name": "vdW-DF-cx", "program": "VASP 6.6.1", "in_general": "The crystal is relaxed with density functional theory in VASP, a plane-wave PAW code, using vdW-DF-cx, a nonlocal van der Waals functional, with spin. DFT starts from a learned potential's guess (PET-MAD or PET-OMat) where that lies near the starting structure, and from the starting structure too where the guess goes far. A few collinear magnetic orders are tried wherever a moment survives, and the relaxation keeps the starting symmetry unless such an order lowers it. All this is at 0 K, for perfectly ordered crystals, without zero-point energy, spin–orbit coupling or a Hubbard U. VASP gives the energies, forces and stresses, and our own optimiser moves the atoms and the cell, with the stress corrected for the finite cutoff.", "caveats": ["Holding 4f in the core can leave false steps in formation energy against La and Lu, which keep it in the valence. We haven't measured them in vdW-DF-cx. A frozen 4f shell overstates the lanthanides' contraction. In our r²SCAN tests against measured cells, insulators' volumes were typically 2% too large with Pr or Nd and 1 to 2% too small with Dy to Tm, against 0.5% too large with Y, La or Lu.", "Our PAW files hold the 4f electrons of Er in the core, as those of a trivalent ion, so its 4f moments and levels are left out unless a method treats that shell by name."]}, "notes": ["Er is calculated as trivalent, with its 4f electrons held in the core, so their moment and levels are left out.", "Holding 4f in the core can leave false steps in formation energy against La and Lu, which keep it in the valence. We haven't measured them in vdW-DF-cx. A frozen 4f shell overstates the lanthanides' contraction. In our r²SCAN tests against measured cells, insulators' volumes were typically 2% too large with Pr or Nd and 1 to 2% too small with Dy to Tm, against 0.5% too large with Y, La or Lu."], "structure": {"origin_choice": 2, "cell": {"a": 7.065, "c": 6.223}, "sites": [["Er", "4a", 0, 0.75, 0.125], ["V", "4b", 0, 0.25, 0.375], ["O", "16h", 0, 0.0639, 0.1991]], "relaxed_in": "vdW-DF-cx", "starting_structure": "a measured one from the Crystallography Open Database", "before_relaxation": {"space_group": "I4_1/amd", "origin_choice": 2, "cell": {"a": 7.098, "c": 6.272}, "sites": [["Er", "4a", 0, 0.75, 0.125], ["V", "4b", 0, 0.25, 0.375], ["O", "16h", 0, 0.063, 0.2]]}}, "values": {"volume_Å3_per_atom": 12.94, "density_g_per_cm3": 6.03, "formation_energy_eV_per_atom": -3.151, "band_gap_eV": 2.91, "least_direct_gap_eV": 2.91, "magnetic_order_without_4f_moments": "none"}, "measured": ["Measured at an unlisted temperature: a = 7.098 Å and c = 6.272 Å (Baglio and Sovers, Journal of Solid State Chemistry 3, 458, 1971; COD 1527109). The relaxed volume is 1.7% smaller. In the measured cell, the relaxed fractional coordinates put every atom within 0.01 Å of its measured place."], "notes_on_the_results": {"notes": ["Relaxed ErVO₄: space group I4_1/amd, 12 atoms in the primitive cell, 12.94 Å³ per atom, 6.03 g/cm³", "Neighbours: Er has 8 O (4 at 2.27 and 4 at 2.41 Å) [distorted ErO₈ triangular dodecahedron]. V has 4 O at 1.71 Å [VO₄ tetrahedron, angles 100 to 114°]. O has 1 V at 1.71 Å and 2 Er at 2.27 and 2.41 Å. The shortest Er–V distance is 3.11 Å, Er–Er 3.86 Å and V–V 3.86 Å.", "Formation energy: −3.151 eV per atom, from hcp Er (space group P6_3/mmc), bcc V (space group Im-3m) and O₂ molecules.", "Magnetism: no moments survive from a start with parallel spins. Er's 4f moment is left out, since its 4f electrons are held in the core.", "Band gap (vdW-DF-cx): 2.91 eV, direct, at Γ."]}, "run_times": {"this_calculation": ["The learned potential PET-OMat, first guess at the structure, which DFT may not use (12 atoms): 9 s on 4 vCPUs (AMD EPYC).", "VASP, vdW-DF-cx single point, 2 runs (12 atoms): 51 s (3×3×3 k-mesh, spin-polarised, light settings) and 81 s (5×5×5 k-mesh) on 16 vCPUs (AMD EPYC).", "The learned potential PET-OMat, finite-difference Hessian to precondition DFT's relaxation (12 atoms): 10 s on 4 vCPUs (AMD EPYC).", "VASP, vdW-DF-cx relaxation (12 atoms, 3×3×3 k-mesh, 3 steps): 88 s on 16 vCPUs (AMD EPYC).", "VASP, vdW-DF-cx single point with band energies (12 atoms, 4×4×4 k-mesh, bands at 79 k-points): 2.5 min on 16 vCPUs (AMD EPYC).", "Together these used 1.7 vCPU-hours."]}}